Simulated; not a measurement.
{"formula": "Sr3Hf2O7", "space_group": "I4/mmm", "property": "elastic stiffness", "method": {"name": "r²SCAN, from the stresses under strains of about 1% with the atoms relaxed, at 0 K", "program": "dft", "known_error": "In our tests of r²SCAN on semiconductors and insulators without moments, the bulk modulus was typically 6% from the measured one (167 crystals), and the shear modulus 4%, mostly too high (57)."}, "notes": ["The constants are the independent ones, in Voigt's notation, with x along a and y in the plane of a and b.", "The first three moduli are a polycrystal's, as Hill's means of Reuss's and Voigt's bounds, and they give the sound speeds and the Debye temperature. The hydrostatic bulk modulus is a single crystal's, in the limit of zero pressure. The minimum conductivity is Cahill's estimate of what vibrations alone would carry in the same solid fully disordered, at high temperature, and isn't the crystal's.", "An elastically stable crystal can still have unstable vibrations.", "The values leave out spin–orbit coupling.", "The remaining notes are on the crystal's structure and ground state.", "The gap in r²SCAN is typically 20 to 30% too narrow, by our tests."], "caution": "The crystal's structure or ground state is in some doubt; see the notes after the results.", "structure": {"cell": {"a": 4.108, "c": 20.902}, "sites": [["Sr", "2a", 0, 0, 0], ["Sr", "4e", 0, 0, 0.1865], ["Hf", "4e", 0, 0, 0.4004], ["O", "2b", 0, 0, 0.5], ["O", "4e", 0, 0, 0.3014], ["O", "8g", 0, 0.5, 0.0979]], "relaxed_in": "r²SCAN", "starting_structure": "a calculated one from the Alexandria database"}, "values": {"bulk_modulus_GPa": 146, "shear_modulus_GPa": 86.4, "young_modulus_GPa": 216, "poisson_ratio": 0.25, "elastically_stable": true, "elastic_constants_GPa": {"C11": 311, "C12": 59.7, "C13": 75.5, "C33": 273, "C44": 71.3, "C66": 72.8}, "density_g_per_cm3": 6.89, "hydrostatic_bulk_modulus_GPa": 146, "bulk_modulus_bounds_GPa": [146, 146], "shear_modulus_bounds_GPa": [84.1, 88.7], "universal_anisotropy_index": 0.28, "bulk_over_shear_modulus": 1.69, "young_moduli_along_x_y_z_GPa": [285, 285, 242], "linear_compressibilities_along_x_y_z_per_TPa": [2.2, 2.2, 2.45], "longitudinal_sound_speed_km_per_s": 6.16, "transverse_sound_speed_km_per_s": 3.54, "mean_sound_speed_km_per_s": 3.93, "debye_temperature_K": 478, "minimum_lattice_thermal_conductivity_W_per_m_K": 1.2}, "ground_state": {"method": "r²SCAN", "program": "dft", "energy_above_hull_meV_per_atom": 27, "magnetic_order": "none"}, "notes_on_the_results": {"notes": ["The remaining notes are on the crystal's structure and ground state.", "Another structure of this formula, one from the Materials Project in space group Ccce, lies 15 meV per atom below the crystal."]}, "run_times": {"this_property": ["r²SCAN relaxation in a fixed cell for the elastic constants, 2 runs (12 atoms, 100 k-points, 6 steps): 15 to 17 s each on 16 vCPUs (AMD EPYC).", "r²SCAN relaxation in a fixed cell for the elastic constants, 3 runs (12 atoms, 100 k-points): from 15 s (2 steps) to 23 s (4 steps) on 4 vCPUs (AMD EPYC), summing to 60 s.", "Together these used 13 vCPU-minutes."]}}